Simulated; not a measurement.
{"formula": "Lu3TaO7", "space_group": "Cmcm", "property": "relaxed structure and formation energy", "method": {"name": "r²SCAN", "program": "dft", "known_error": "On oxides and halides in our tests, it missed measured formation enthalpies by 0.07 eV per atom and volumes by 1% on average. Its competing phases and elements may have used any of our builds. Put on one zero, their energies agreed within 0.13 meV per atom in nine of ten, but about one magnetic run in fifty ended in another state."}, "notes": ["A learned potential took the relaxation's first steps, and DFT finished it. No distortion of lower symmetry was looked for, except any that an order of spins or orbitals brings, so the crystal may be unstable against one.", "The values with spin–orbit coupling rest on a further run, with no atom moved. All the others leave it out.", "The hull is built from a list of measured and predicted phases of these elements, in the same method. Most of those were relaxed by a learned potential and then loosely by DFT, which in a few left the potential's cell as it was.", "In our tests the cohesive energies of 22 transition metals missed by 0.4 eV per atom on average, and a compound carries its elements' errors in proportion.", "A label such as Lu1 counts that element's sites, in the structure's order.", "The formation energy is relative to hcp Lu (ferromagnetic in r²SCAN, unlike the real metal; the moments lower that metal by about 25 meV per Lu atom), bcc Ta and O₂ molecules.", "In a wide-gap oxide of Ti, V, Nb, Ta, Mo or W, the gap in r²SCAN is typically 0 to 15% below the measured edge of absorption, by our tests."], "values": {"formation_energy_eV_per_atom": -3.631, "energy_above_hull_meV_per_atom": 47, "cohesive_energy_eV_per_atom": 7.34, "band_gap_eV": 3.8, "gap_is_direct": false, "least_direct_gap_eV": 3.84, "density_g_per_cm3": 9.86, "volume_Å3_per_atom": 12.52, "magnetic_order": "none", "formation_energy_with_spin_orbit_eV_per_atom": -3.625, "band_gap_with_spin_orbit_eV": 3.71, "least_direct_gap_with_spin_orbit_eV": 3.74, "dimensions_of_bonding": 3, "is_polar": false, "nearest_neighbours_Å": {"Ta–O": 1.94, "Lu–O": 2.16}, "neighbours": {"Lu1": "8 O (4 at 2.31 and 4 at 2.60 Å) [LuO₈ cube]", "Lu2": "7 O at 2.16 to 2.56 Å [distorted LuO₇ pentagonal bipyramid]", "Ta": "6 O (2 at 1.94 and 4 at 1.97 Å) [TaO₆ octahedron, angles 84 to 96°]", "O1": "2 Ta at 1.94 Å (143° apart) and 2 Lu at 2.56 Å", "O2": "4 Lu (1 at 2.16, 1 at 2.21 and 2 at 2.31 Å)", "O3": "1 Ta at 1.97 Å and 3 Lu (1 at 2.23, 1 at 2.36 and 1 at 2.60 Å)"}, "shortest_distances_of_other_pairs_Å": {"Lu–Ta": 3.39, "Lu–Lu": 3.63, "Ta–Ta": 3.68}, "lowest_mixture_of_other_formulas": [{"formula": "LuTaO4", "space_group": "P2/c", "share_of_atoms": 0.545, "formation_energy_eV_per_atom": -3.525, "structure_is_from": "the Materials Project"}, {"formula": "Lu2O3", "space_group": "Ia-3", "share_of_atoms": 0.455, "formation_energy_eV_per_atom": -3.86, "structure_is_from": "the Materials Project"}], "energy_above_that_mixture_meV_per_atom": 47}, "structure": {"cell": {"a": 10.368, "b": 7.22, "c": 7.358}, "sites": [["Lu", "4a", 0, 0, 0], ["Lu", "8g", 0.2305, 0.2848, 0.25], ["Ta", "4b", 0, 0.5, 0], ["O", "4c", 0, 0.414, 0.25], ["O", "8g", 0.1332, 0.0208, 0.25], ["O", "16h", 0.1306, 0.3053, 0.5372]], "relaxed_in": "r²SCAN", "before_relaxation": {"source": "a calculated one from the Materials Project", "space_group": "Cmcm", "cell": {"a": 10.394, "b": 7.278, "c": 7.439}, "sites": [["Lu", "4a", 0, 0, 0], ["Lu", "8g", 0.2335, 0.2772, 0.25], ["Ta", "4b", 0, 0.5, 0], ["O", "4c", 0, 0.4217, 0.25], ["O", "8g", 0.1338, 0.0169, 0.25], ["O", "16h", 0.1305, 0.302, 0.5321]]}}, "notes_on_the_results": {"notes": ["Through its 8 O, Lu1 shares edges with 10 Lu and 2 Ta. Through its 7 O, Lu2 shares edges with 6 Lu and 2 Ta, and corners with 3 Lu and 2 Ta. Through its 6 O, Ta shares edges with 6 Lu, and corners with 4 Lu and 2 Ta (Ta–O–Ta 143°).", "Another structure of this formula, one built by analogy with a form of Er₃TaO₇, in space group P-1, lies 38 meV per atom below the crystal. That structure has a formation energy of −3.669 eV per atom and 12.7 Å³ per atom, and is listed with 22 atoms in its primitive cell. On its own mesh of k-points, that structure's gap is 3.8 eV in r²SCAN.", "No moments survive from a start with parallel spins.", "The band gap is indirect, from the zone-boundary point k = (1, 0, 0) to the zone-boundary point k = (0.5, 0.5, 0). The least direct gap lies at the zone-boundary point k = (1, 0, 0). Here k is in the reciprocal axes of the conventional cell."]}, "run_times": {"relaxation_and_ground_state": ["The learned potential PET-MAD, first guess at the structure, which DFT may not use (22 atoms): 15 s on 4 vCPUs (Intel Xeon).", "r²SCAN single point, 3 runs (22 atoms): from 12 s (36 k-points) to 22 s (45 k-points, spin-polarised) on 4 vCPUs (AMD EPYC), summing to 52 s.", "r²SCAN relaxation (22 atoms, 45 k-points, 5 steps): 8 s on 16 vCPUs (AMD EPYC).", "r²SCAN single point with band energies (22 atoms, 45 k-points, bands at 54 k-points): 12 s on 16 vCPUs (AMD EPYC).", "r²SCAN single point with band energies (22 atoms, 45 k-points, bands at 19 k-points): 17 s on 4 vCPUs (AMD EPYC).", "r²SCAN+SOC single point with band energies (22 atoms, 36 k-points, bands at 11 k-points): 19 s on 16 vCPUs (AMD EPYC).", "Together these used 16 vCPU-minutes."]}}